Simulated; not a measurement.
{"guest": "O", "face": "TiN(100)", "about": "O on the face and between the atoms under it. That bears on whether it gathers at the face of a growing film of TiN, or is buried in it.", "coverage": "1 O atom in the cell, or 1.4 on each nm²", "method": "Plane-wave PAW DFT in VASP 6.6.1, with its usual datasets at 450 eV. rev-vdW-DF2 made the structures, from the proposals of the learned potential PET-MAD. RPBE, BEEF-vdW and r²SCAN+rVV10 are single points on those, with all lengths scaled to each one's own lattice. The face is an ideal one, in a small cell with no other defect, and energies are electronic unless they say otherwise. The slab is Ti48N48, 10.6 Å thick with its lowest 32 atoms held, in a cell of 0.72 nm² by 24.1 Å. Its k-mesh is 3×3 for structures and 4×4 shifted for energies, which are extrapolated from a Gaussian smearing of 0.2 eV, and have a dipole correction. The slab's runs have no spin, and each state was tested for a magnet from one start in rev-vdW-DF2. Against rev-vdW-DF2's, lengths are +1.1% in RPBE, +0.6% in BEEF-vdW, +0.0% in r²SCAN+rVV10. A depth is measured from the surface that a ball of radius 4 Å traces as it rolls over the film's nuclei. An atom is on the face where that is negative, shallow down to 2.15 Å, and deep from there to 4.3 Å.", "search": "PET-MAD relaxed 56 starts of the atom, on the face and under it, and found 9 minima that leave the other atoms on their sites. DFT relaxed the lowest few of each zone. A zone's state is the lowest that ended there. Any structure in which whole planes of the film had slid was set aside, even if lower, since these values are for the unfaulted film. PET-MAD then tried 44 bands between near minima, and 48 pushes of the atom. A top is the highest saddle that DFT converged on the lowest route that was found between two states, and was followed down on both sides. A route may begin at any site on the face whose depth is less than −0.8 Å, since moves along the face are taken to be easier. A lower state or route may exist, and a hop this near the face needn't have the bulk's barrier. Last, as a test, each buried state with a film atom over 0.6 Å off its clean site was shaken at random, by about 0.08 Å an atom, and relaxed again. One such shake can miss an unstable state.", "known_errors": ["Our check against measurements, mostly quoted ones, had only lone atoms in pure metals, with no halogen and only two on a lattice site. It added the interstitials' zero-point energies. For the deepest H's energy against the enthalpy of solution in the bulk, in 14 cases (H), rev-vdW-DF2 was off by a mean 0.11 eV (24% of their mean size), and by 21% in the changes between them, which met our mark. The first figure is 42% in RPBE, 52% in BEEF-vdW and 23% in r²SCAN+rVV10. For the face's state against the deepest, beside the enthalpy of segregation, in 15 cases (C, S, Si and H), rev-vdW-DF2 was off by a mean 0.29 eV (23% of their mean size), and by 56% in the changes between them, which missed our mark. The first figure is 25% in RPBE, 25% in BEEF-vdW and 30% in r²SCAN+rVV10. Those on a lattice site were off by 0.70 eV (50%) and 0.75 eV (79%), against measurements that we had marked beforehand as weak.", "For the barriers against measured ones, most of which are of diffusion in the bulk and were set beside the inner hop's, in 15 cases (C, H, N and O), rev-vdW-DF2 was off by a mean 0.24 eV (18% of their mean size), and by 34% in the changes between them, which missed our mark. The first figure is 17% in RPBE, 19% in BEEF-vdW and 19% in r²SCAN+rVV10.", "In random samples, the differences between a case's states and tops moved by a mean 0.01 eV (1% of their mean size) and at most 0.10 eV, in 174 cases, with two more k-points each way in rev-vdW-DF2. Lone atoms' formation energies then moved by a mean 0.01 eV (1% of their mean size) and at most 0.14 eV, in 171 cases. The Bader charges' grid wasn't tested.", "Our DFT code, a second code with its own datasets, differed on the energies between states and tops by a mean 0.02 eV (1% of their mean size) and at most 0.14 eV, in 122 cases, and in r²SCAN+rVV10 by a mean 0.02 eV (1% of their mean size) and at most 0.15 eV, in 122 cases. It didn't repeat the formation energies.", "On lattice sites, a larger slab moved those differences in rev-vdW-DF2 by a mean 0.11 eV (13% of their mean size) and at most 0.53 eV, in 18 cases, and the formation energies by a mean 0.09 eV (5% of their mean size) and at most 0.59 eV, in 20 cases.", "Between the atoms, a larger slab moved those differences in rev-vdW-DF2 by a mean 0.08 eV (4% of their mean size) and at most 0.37 eV, in 9 cases, and the formation energies by a mean 0.05 eV (4% of their mean size) and at most 0.20 eV, in 9 cases.", "With three times the starts, on the same potential, 1 of 119 states and 1 of 15 tops were new or over 0.05 eV lower."], "states": {"on the face": {"formation_energy_eV": {"from": "H2O less H2, in the gas", "rev-vdW-DF2": -0.52, "RPBE": -0.45, "BEEF-vdW": -0.65, "r²SCAN+rVV10": -0.75, "range": "0.30 eV, 51% of their mean size", "signs": "agree"}, "in_rev-vdW-DF2": {"depth_Å": -1.66, "height_over_the_clean_face's_outermost_atoms_Å": 2.13, "nearest_neighbours_Å": {"Ti": [1.66]}, "bader_charge_e": -0.9, "largest_move_of_a_film_atom_Å": 0.65, "strain_energy_of_the_film_without_its_guests_on_the_structures_mesh_eV": 1.73, "wavenumbers_cm-1": "160 171 837", "it_and_its_neighbours_Å": "O 0.00 0.00 2.13; Ti 0.00 0.00 0.48"}}, "shallow": {"formation_energy_eV": {"from": "H2O less H2, in the gas", "rev-vdW-DF2": 2.69, "RPBE": 2.95, "BEEF-vdW": 2.66, "r²SCAN+rVV10": 2.77, "range": "0.29 eV, 10% of their mean size", "signs": "agree"}, "energy_over_that_on_the_face_eV": {"rev-vdW-DF2": 3.21, "RPBE": 3.4, "BEEF-vdW": 3.32, "r²SCAN+rVV10": 3.52, "range": "0.31 eV, 9% of their mean size", "signs": "agree"}, "in_rev-vdW-DF2": {"depth_Å": 0.32, "height_over_the_clean_face's_outermost_atoms_Å": -0.02, "nearest_neighbours_Å": {"N": [1.54], "Ti": [2.15, 2.15, 2.25]}, "bader_charge_e": -1.02, "largest_move_of_a_film_atom_Å": 1.39, "strain_energy_of_the_film_without_its_guests_on_the_structures_mesh_eV": 2.88, "wavenumbers_cm-1": "253 371 488", "it_and_its_neighbours_Å": "O 0.00 0.00 -0.02; N -0.74 0.74 1.11; Ti 2.14 0.14 -0.16; Ti -0.14 -2.14 -0.16; Ti -0.15 0.15 -2.26"}}, "deep": {"formation_energy_eV": {"from": "H2O less H2, in the gas", "rev-vdW-DF2": 4.08, "RPBE": 4.36, "BEEF-vdW": 4.13, "r²SCAN+rVV10": 3.99, "range": "0.37 eV, 9% of their mean size", "signs": "agree"}, "energy_over_that_on_the_face_eV": {"rev-vdW-DF2": 4.6, "RPBE": 4.81, "BEEF-vdW": 4.78, "r²SCAN+rVV10": 4.74, "range": "0.21 eV, 4% of their mean size", "signs": "agree"}, "in_rev-vdW-DF2": {"depth_Å": 2.96, "height_over_the_clean_face's_outermost_atoms_Å": -3.15, "nearest_neighbours_Å": {"Ti": [1.89, 1.89, 1.91, 1.91], "N": [2.16, 2.16, 2.18, 2.18]}, "bader_charge_e": -1.09, "largest_move_of_a_film_atom_Å": 0.42, "strain_energy_of_the_film_without_its_guests_on_the_structures_mesh_eV": 2.88, "wavenumbers_cm-1": "627 684 703", "it_and_its_neighbours_Å": "O 0.00 0.00 -3.15; Ti 1.07 -1.07 -2.03; Ti -1.07 1.07 -2.03; Ti -1.07 -1.07 -4.32; Ti 1.07 1.07 -4.32; N 1.22 -1.22 -4.45; N -1.22 1.22 -4.45; N -1.19 -1.19 -1.76; N 1.19 1.19 -1.76"}}}, "barriers": {"rates": "By transition-state theory for one atom, at kT/h over the highest in free energy of the top and the two states, with no tunnelling or count of equivalent paths. Only that atom vibrates, harmonically and as in rev-vdW-DF2, with modes under 50 cm⁻¹ raised to that. At a top it has the two modes across its own motion.", "°C": [200, 300, 400], "from the face to the shallow state": {"route": "PET-MAD's route has 1 saddle.", "inward": {"barrier_eV": {"rev-vdW-DF2": 3.25, "RPBE": 3.4, "BEEF-vdW": 3.34, "r²SCAN+rVV10": 3.58, "range": "0.33 eV, 10% of their mean size"}, "rev-vdW-DF2_zero_point_change_to_the_top_eV": -0.01, "rev-vdW-DF2_prefactor_at_300_°C_per_s": "2.6e+12", "log10_rate_constant_per_s": {"rev-vdW-DF2": [-22.1, -16.0, -11.8], "RPBE": [-23.5, -17.1, -12.7], "BEEF-vdW": [-23.0, -16.8, -12.5], "r²SCAN+rVV10": [-25.6, -19.0, -14.3], "range": [3.5, 3.0, 2.5]}}, "outward": {"barrier_eV": {"rev-vdW-DF2": 0.04, "RPBE": 0.0, "BEEF-vdW": 0.02, "r²SCAN+rVV10": 0.06, "range": "0.06 eV, of values near zero"}, "rev-vdW-DF2_zero_point_change_to_the_top_eV": -0.01, "rev-vdW-DF2_prefactor_at_300_°C_per_s": "5.1e+12", "log10_rate_constant_per_s": {"rev-vdW-DF2": [12.4, 12.5, 12.5], "RPBE": [13.0, 13.0, 13.0], "BEEF-vdW": [12.6, 12.6, 12.6], "r²SCAN+rVV10": [12.1, 12.2, 12.3], "range": [0.9, 0.8, 0.7]}}, "top_in_rev-vdW-DF2": {"depth_Å": -0.04, "height_over_the_clean_face's_outermost_atoms_Å": 0.24, "nearest_neighbours_Å": {"N": [1.5], "Ti": [2.09, 2.09]}, "bader_charge_e": -0.98, "largest_move_of_a_film_atom_Å": 1.41, "strain_energy_of_the_film_without_its_guests_on_the_structures_mesh_eV": 2.91, "wavenumbers_cm-1": "396 542", "it_and_its_neighbours_Å": "O 0.00 0.00 0.24; N -0.88 0.88 1.08; Ti 2.03 0.23 -0.16; Ti -0.23 -2.03 -0.16"}, "minima_on_its_two_sides_in_rev-vdW-DF2": {"outer": {"is": "on the face", "depth_Å": -1.4, "eV_against_the_top_on_the_structures_mesh": -1.22}, "inner": {"is": "shallow", "depth_Å": 0.31, "eV_against_the_top_on_the_structures_mesh": -0.04}}}, "from the shallow state to the deep state": {"route": "PET-MAD's route has 4 saddles, of which DFT tried the highest 3.", "inward": {"no_single_barrier_or_rate": "On PET-MAD the route passes a minimum 1.4 eV under this state, at a depth of 0.4 Å, from which it has to climb 4.2 eV. If it is that deep, it would hold the atom, and the top's height wouldn't give the time that this way takes.", "top_over_this_state_eV": {"rev-vdW-DF2": 3.36, "RPBE": 3.29, "BEEF-vdW": 3.34, "r²SCAN+rVV10": 3.37, "range": "0.08 eV, 2% of their mean size"}}, "outward": {"barrier_eV": {"rev-vdW-DF2": 1.97, "RPBE": 1.87, "BEEF-vdW": 1.88, "r²SCAN+rVV10": 2.15, "range": "0.28 eV, 14% of their mean size"}, "rev-vdW-DF2_zero_point_change_to_the_top_eV": -0.03, "rev-vdW-DF2_prefactor_at_300_°C_per_s": "8.9e+12", "log10_rate_constant_per_s": {"rev-vdW-DF2": [-7.8, -4.1, -1.6], "RPBE": [-6.7, -3.2, -0.8], "BEEF-vdW": [-6.8, -3.3, -0.9], "r²SCAN+rVV10": [-9.7, -5.7, -2.9], "range": [3.0, 2.5, 2.1]}}, "top_in_rev-vdW-DF2": {"depth_Å": 1.83, "height_over_the_clean_face's_outermost_atoms_Å": -2.13, "nearest_neighbours_Å": {"N": [1.38], "Ti": [1.91, 1.91, 2.14]}, "bader_charge_e": -0.93, "largest_move_of_a_film_atom_Å": 0.63, "strain_energy_of_the_film_without_its_guests_on_the_structures_mesh_eV": 3.04, "wavenumbers_cm-1": "723 803", "it_and_its_neighbours_Å": "O 0.00 0.00 -2.13; N -0.98 -0.98 -2.07; Ti -0.58 1.82 -2.17; Ti 1.82 -0.58 -2.17; Ti -0.60 -0.60 -0.17"}, "minima_on_its_two_sides_in_rev-vdW-DF2": {"outer": {"is": "shallow", "depth_Å": 1.51, "eV_against_the_top_on_the_structures_mesh": -0.64}, "inner": {"is": "deep", "depth_Å": 2.44, "eV_against_the_top_on_the_structures_mesh": -0.89}}}}, "notes_on_the_results": {"doubts": ["The shallow state has one of the film's atoms 1.4 Å off its site, so its energy includes that rearrangement."]}, "run_times": ["rev-vdW-DF2 single points on a crystal at several volumes in VASP (2 atoms): 486 s on 16 vCPUs (AMD EPYC).", "RPBE single points on a crystal at several volumes in VASP (2 atoms): 38 s on 16 vCPUs (AMD EPYC).", "BEEF-vdW single points on a crystal at several volumes in VASP (2 atoms): 399 s on 16 vCPUs (AMD EPYC).", "r²SCAN+rVV10 single points on a crystal at several volumes in VASP (2 atoms): 128 s on 16 vCPUs (AMD EPYC).", "a search with the learned potential PET-MAD, 6 runs (96 to 97 atoms): 3 to 3,306 s each on 16 vCPUs (AMD EPYC).", "rev-vdW-DF2 relaxation of a slab in VASP, with the learned potential PET-MAD choosing the steps, 8 runs (96 to 97 atoms): 1,080 to 4,215 s each on 16 vCPUs (AMD EPYC).", "rev-vdW-DF2 single point on a slab in VASP, with Bader's charges by critic2, 6 runs (96 to 97 atoms): 871 to 1,799 s each on 16 vCPUs (AMD EPYC).", "RPBE, BEEF-vdW and r²SCAN+rVV10 single points on a slab in VASP, 6 runs (96 to 97 atoms): 4,608 to 6,830 s each on 16 vCPUs (AMD EPYC, Intel Xeon).", "rev-vdW-DF2 test for spin in VASP (96 atoms): 16,120 s on 16 vCPUs (AMD EPYC).", "rev-vdW-DF2 test for spin, force constants of a guest, and single point without it in VASP, 5 runs (97 atoms): 18,912 to 33,555 s each on 16 vCPUs (AMD EPYC, Intel Xeon).", "rev-vdW-DF2 search for a saddle in VASP, with the learned potential PET-MAD choosing the steps, 4 runs (97 atoms): 3,285 to 4,674 s each on 16 vCPUs (AMD EPYC, Intel Xeon).", "rev-vdW-DF2 relaxations from a saddle's two sides in VASP, with the learned potential PET-MAD choosing the steps, 2 runs (97 atoms): 6,718 to 8,814 s each on 16 vCPUs (AMD EPYC, Intel Xeon).", "rev-vdW-DF2 band between two minima in VASP, with the learned potential PET-MAD choosing the steps (97 atoms): 3,877 s on 32 vCPUs (AMD EPYC).", "rev-vdW-DF2 relaxation of a molecule, and its single points in four functionals, in VASP, 2 runs (2 to 3 atoms): 132 to 209 s each on 16 vCPUs (AMD EPYC)."]}